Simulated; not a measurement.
{"formula": "HfZrO4", "space_group": "I4_1md", "property": "electronic permittivity and Born charges", "method": {"name": "HSE06 perturbation theory, with the ions held, on the structure from r²SCAN", "program": "dft", "known_error": "In our tests of HSE06 on 19 crystals without moments, the electronic permittivity was typically 2% from the measured one, and at worst 35% too low."}, "notes": ["The indices and the reflectance, at normal incidence, hold well below the gap and above the vibrations, and the polarisability is by Clausius and Mossotti's relation. A single permittivity is a mean over directions, and the single index and the reflectance follow from the mean electronic permittivity. The principal indices are listed lowest first, and the birefringence is their spread.", "Tensors have x along a and y in the plane of a and b, and a Born tensor is that of the atom at its site's listed position, with a row for each direction of the field. An element's sites are numbered in the structure's order.", "The structure's stability wasn't tested in HSE06.", "The values leave out spin–orbit coupling.", "The remaining notes are on the crystal's structure and ground state.", "The gap in r²SCAN is typically 20 to 30% too narrow, by our tests."], "structure": {"cell": {"a": 7.178, "c": 10.43}, "sites": [["Hf", "8b", 0, 0.2498, 0], ["Zr", "8b", 0, 0.2502, 0.501], ["O", "4a", 0, 0, 0.1514], ["O", "4a", 0, 0, 0.4016], ["O", "4a", 0, 0, 0.6531], ["O", "4a", 0, 0, 0.9029], ["O", "16c", 0.2482, 0.2489, 0.8488]], "relaxed_in": "r²SCAN", "starting_structure": "a calculated one from the Alexandria database"}, "values": {"electronic_permittivity": 4.52, "refractive_index": 2.13, "principal_refractive_indices": [2.059, 2.159, 2.159], "birefringence": 0.099, "reflectance_below_the_gap": 0.13, "electronic_polarisability_Å3_per_formula_unit": 8.66, "electronic_permittivity_tensor": [[4.66, 0, 0], [0, 4.66, 0], [0, 0, 4.24]], "born_charges_e": [{"site": "Hf", "mean": 5.25, "tensor": [[5.51, 0, 0], [0, 5.43, -0.03], [0, -0.03, 4.81]]}, {"site": "Zr", "mean": 5.34, "tensor": [[5.54, 0, 0], [0, 5.62, 0.03], [0, 0.03, 4.86]]}, {"site": "O1", "mean": -2.69, "tensor": [[-3.58, 0, 0], [0, -2.04, 0], [0, 0, -2.46]]}, {"site": "O2", "mean": -2.67, "tensor": [[-2.07, 0, 0], [0, -3.5, 0], [0, 0, -2.44]]}, {"site": "O3", "mean": -2.6, "tensor": [[-3.36, 0, 0], [0, -2.07, 0], [0, 0, -2.37]]}, {"site": "O4", "mean": -2.63, "tensor": [[-2.04, 0, 0], [0, -3.44, 0], [0, 0, -2.39]]}, {"site": "O5", "mean": -2.65, "tensor": [[-2.05, 0, -0.01], [0, -3.47, 0.04], [-0.01, 0.05, -2.42]]}]}, "ground_state": {"method": "r²SCAN", "program": "dft", "energy_above_hull_meV_per_atom": 37, "magnetic_order": "none"}, "run_times": {"this_property": ["HSE06 single point (24 atoms, 2×2×2 k-mesh): 14 s on 16 vCPUs (AMD EPYC).", "HSE06 DFPT permittivity and Born charges with their ground state (24 atoms, 2×2×2 k-mesh): 2.6 min on 16 vCPUs (AMD EPYC).", "Together these used 46 vCPU-minutes."]}}